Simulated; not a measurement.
{"formula": "C9H11N3O2S", "space_group": "Cc", "property": "band gap", "method": {"name": "HSE06, without phonons or spin–orbit coupling, but for the values that name the coupling", "program": "dft", "known_error": ""}, "notes": ["HSE06's band edges were sought on its k-mesh, at points where the ground state's bands lie at or near their edges, and where its own levels pointed to a narrower gap. So a place that symmetry doesn't fix is usually taken from those bands, and is only rough.", "Coordinates of k are in the reciprocal axes of the conventional cell."], "values": {"band_gap_eV": 3.33, "gap_type": "direct", "valence_top_at": "near k = (0.03, 0.49, 0)", "conduction_bottom_at": "near k = (0.03, 0.49, 0)", "least_direct_gap_eV": 3.33, "band_gap_with_spin_orbit_eV": 3.33}, "structure": {"cell": {"a": 17.499, "b": 4.653, "c": 12.188, "beta": 106.96}, "sites": [["C", "4a", 0, 0.0094, 0], ["C", "4a", 0.0726, 0.2858, 0.3969], ["C", "4a", 0.2079, 0.4134, 0.246], ["C", "4a", 0.2365, 0.3608, 0.1521], ["C", "4a", 0.2439, 0.38, 0.8248], ["C", "4a", 0.3003, 0.4821, 0.637], ["C", "4a", 0.3091, 0.2187, 0.8132], ["C", "4a", 0.3355, 0.2709, 0.716], ["C", "4a", 0.348, 0.02, 0.9016], ["H", "4a", 0.056, 0.3641, 0.3089], ["H", "4a", 0.0701, 0.4597, 0.4555], ["H", "4a", 0.1339, 0.2042, 0.4199], ["H", "4a", 0.1575, 0.2898, 0.2539], ["H", "4a", 0.1611, 0.056, 0.0976], ["H", "4a", 0.2217, 0.3367, 0.8976], ["H", "4a", 0.3226, 0.4773, 0.0644], ["H", "4a", 0.3268, -0.0122, 0.4775], ["H", "4a", 0.4151, -0.0204, 0.7617], ["H", "4a", 0.435, 0.2236, 0.5697], ["H", "4a", 0.4876, 0.4601, 0.3298], ["O", "4a", 0.2031, 0.1576, 0.0738], ["O", "4a", 0.396, 0.1164, 0.6974], ["N", "4a", 0.0166, 0.0624, 0.4036], ["N", "4a", 0.4077, 0.139, 0.3961], ["N", "4a", 0.4432, 0.2904, 0.4941], ["S", "4a", 0.047, 0.1398, 0.6293]], "relaxed_in": "r²SCAN+rVV10", "starting_structure": "a measured one from the Crystallography Open Database"}, "ground_state": {"method": "r²SCAN+rVV10", "program": "dft", "energy_above_hull_meV_per_atom": 220, "band_gap_eV": 2.61, "magnetic_order": "none"}, "notes_on_the_results": {"notes": ["Spin–orbit coupling doesn't change the gap in r²SCAN on this structure, and so is taken not to change HSE06's."]}, "run_times": {"this_property": ["HSE06 single point with band energies (52 atoms, 25 k-points, bands at 8 k-points): 64 s on 16 vCPUs (AMD EPYC).", "r²SCAN single point, 2 runs (52 atoms): 12 s (25 k-points) and 14 s (96 k-points) on 16 vCPUs (AMD EPYC).", "r²SCAN single point with band energies, 3 runs (52 atoms, 25 k-points): from 13 s (bands at 17 k-points) to 29 s (bands at 63 k-points) on 16 vCPUs (AMD EPYC), summing to 59 s.", "r²SCAN+SOC single point with band energies (52 atoms, 25 k-points, with a search for the band edges over many further k-points): 74 s on 16 vCPUs (AMD EPYC).", "Together these used 59 vCPU-minutes.", "Of these, the runs added for a study of the band edges with spin–orbit coupling (methods run: r²SCAN, r²SCAN+SOC) used 42 vCPU-minutes.", "A calculation may also rest on runs that weren't added for it."]}}